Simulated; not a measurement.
{"formula": "CeN", "space_group": "Fm-3m", "property": "relaxed structure and ground state", "method": {"name": "PBE+D3", "program": "dft", "in_general": "The crystal is relaxed with density functional theory in a plane-wave PAW code, using PBE+D3, with spin. That is PBE, a GGA functional, with the D3(BJ) correction for dispersion forces. DFT starts from a learned potential's guess (PET-MAD or PET-OMat) where that lies near the starting structure, and from the starting structure too where the guess goes far. A few collinear magnetic orders are tried wherever a moment survives, and the relaxation keeps the starting symmetry unless such an order lowers it. All this is at 0 K, for perfectly ordered crystals, without zero-point energy, spin–orbit coupling or a Hubbard U."}, "notes": ["Ce's 4f electrons are in the valence. Functionals often place such levels poorly, and we haven't tested PBE+D3 on them."], "structure": {"cell": {"a": 5.009}, "sites": [["Ce", "4a", 0, 0, 0], ["N", "4b", 0.5, 0.5, 0.5]], "relaxed_in": "PBE+D3", "starting_structure": "a measured one from the Crystallography Open Database", "before_relaxation": {"space_group": "Fm-3m", "cell": {"a": 5.011}, "sites": [["Ce", "4a", 0, 0, 0], ["N", "4b", 0.5, 0.5, 0.5]]}}, "values": {"volume_Å3_per_atom": 15.71, "density_g_per_cm3": 8.14, "formation_energy_eV_per_atom": -1.541, "band_gap_eV": 0.0, "magnetic_order": "ferromagnetic", "net_spin_moment_μB_per_formula_unit": 0.2, "largest_atomic_spin_moment_μB": 0.16}, "measured": ["Measured at an unlisted temperature: a = 5.011 Å (Wyckoff, Crystal Structures, volume 1, 1963; COD 9008612). The relaxed volume is 0.1% smaller."], "notes_on_the_results": {"notes": ["Relaxed CeN: space group Fm-3m, 2 atoms in the primitive cell, 15.71 Å³ per atom, 8.14 g/cm³", "Neighbours: Ce has 6 N at 2.50 Å and 12 Ce at 3.54 Å [CeN₆ octahedron]. N has 6 Ce at 2.50 Å.", "Formation energy: −1.541 eV per atom, from fcc Ce (space group Fm-3m) and N₂ molecules.", "Magnetism: undecided, since the lowest states are too close to rank with confidence. The results here are for one of them, which is ferromagnetic, with a net moment of 0.20 μB per formula unit (μ₀M = 0.075 T). The pairs that N bridges at over 140° are Ce–N–Ce at 5.01 Å (180°). The moments within atomic spheres, whose radii are about 0.4 of each atom's shortest bond and so grow with it, are Ce 0.16 μB. DFT often gives a metal weak moments that the real one lacks, so these may not be real.", "This is the lowest state found from 12 collinear starts. On the structure relaxed from parallel spins, rougher runs with fewer k-points give the states these energies in meV per Ce: parallel, 0; no moments, +0.7. With each relaxed and with the full k-points, the best other state lies 0.2 meV per Ce higher.", "Band gap (PBE+D3): none, so it is a metal. The density of states at the Fermi level, averaged over about 0.1 eV, is 1.24 per eV per atom. Its spin polarisation is 1%, in favour of the minority spin."]}, "run_times": {"this_calculation": ["PBE+D3 single point, 24 runs: from 1 s (2 atoms, 12×12×12 k-mesh, light settings) to 40 s (4 atoms, 864 k-points, spin-polarised, light settings) on 4 vCPUs, summing to 4.9 min.", "PBE+D3 relaxation, 5 runs (2 atoms): from 3 s (14×14×14 k-mesh, 5 steps) to 21 s (19×19×19 k-mesh, spin-polarised, 4 steps) on 4 vCPUs, summing to 59 s.", "PBE+D3 single point with band energies (2 atoms, 19×19×19 k-mesh, bands at 232 k-points, spin-polarised): 9 s on 4 vCPUs (AMD EPYC).", "s-dftd3, D3 dispersion energies at several volumes (2 atoms): 1 s on 4 vCPUs (AMD EPYC).", "Together these used 24 vCPU-minutes."]}}